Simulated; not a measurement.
{"formula": "MnCu8", "space_group": "I4/mmm", "property": "Bader charges", "method": {"name": "r²SCAN, with Bader's analysis of the density", "program": "our DFT code", "known_error": "In our tests on over 100 crystals, our DFT code's and VASP's mean charges of an element differed by 0.01 e in the median, and by about 0.3 e at most, in perchlorates, where our DFT code's match a calculation with all the electrons."}, "notes": ["Sites are numbered by element in the order of the structure's list, and are given only where an element's atoms differ by 0.05 e or more.", "A Bader charge is not an oxidation state: in a salt it's usually smaller, and in an alloy it also counts how the atoms share the space.", "Our own script averages the atoms' charges, and gives any maximum of the density on a bond between two like atoms of a non-metal or metalloid to those atoms.", "Electrons between the atoms, as in an electride, count as an atom's unless the density has a maximum there.", "The remaining notes are on the crystal's structure and ground state.", "r²SCAN can give a metal moments that are too large, or that the real one lacks, and can choose the wrong order."], "structure": {"cell": {"a": 7.67, "c": 3.621}, "sites": [["Mn", "2a", 0, 0, 0], ["Cu", "8h", 0.3306, 0.3306, 0], ["Cu", "8i", 0.3358, 0, 0]], "relaxed_in": "r²SCAN", "starting_structure": "a calculated one from the Alexandria database"}, "values": {"mean_charges_e": {"Mn": 0.7, "Cu": -0.09}, "charges_of_unlike_sites_e": {"Cu1": -0.12, "Cu2": -0.06}, "mean_basin_volumes_Å3": {"Mn": 11.0, "Cu": 11.9}}, "ground_state": {"method": "r²SCAN", "program": "our DFT code", "energy_above_hull_meV_per_atom": 20, "magnetic_order": "antiferromagnetic"}, "run_times": {"this_property": ["Our DFT code, r²SCAN single point with Bader charges (18 atoms, 648 k-points, spin-polarised): 76 s on 16 vCPUs (AMD EPYC)."]}}